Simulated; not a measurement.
{"formula": "Sr6CaHf(BO3)6", "space_group": "R-3", "property": "point defect", "of": {"defect": "F on O's site", "site": ["O", "18f", 0.0068, 0.2641, 0.1906]}, "method": {"name": "DD-RSH-CAM supercell at one k-point, with the atoms held where r²SCAN left them after a search in PBEsol, and corrected for its size", "program": "VASP 6.6.1, with our DFT code for the band gap and the permittivities, and pydefect 0.10.1 for the correction", "known_error": "Seventeen donors' levels were 0.19 eV from measured ones on average, but the six deeper than 0.1 eV were 0.4 off and the worst 1.7."}, "notes": ["The study in r²SCAN has these doubts. A charge more negative than −1 would be unusual for this defect, and isn't counted. Its last electrons may be trapped on the host's atoms beside it. Whether a charge more negative than −1 is stable isn't known, since that turns on an energy that this method can't give. The hybrid ran only on its structures, so a level beside a charge of −2 isn't settled here either.", "Only the nearest neighbours are listed, so longer bonds may be left out.", "The remaining notes are on the crystal's structure and ground state.", "The gap in r²SCAN is typically 20 to 30% too narrow, by our tests."], "caution": "Some of these results are doubtful; see the notes after them.", "structure": {"cell": {"a": 12.291, "c": 9.325}, "sites": [["Sr", "18f", 0.0362, 0.4666, 0.3128], ["Ca", "3a", 0, 0, 0], ["Hf", "3b", 0, 0, 0.5], ["B", "18f", 0.0597, 0.1961, 0.2376], ["O", "18f", 0.0068, 0.2641, 0.1906], ["O", "18f", 0.0345, 0.8669, 0.1538], ["O", "18f", 0.0437, 0.1587, 0.3825]], "relaxed_in": "r²SCAN", "starting_structure": "a calculated one from the Materials Cloud three-dimensional crystals database, as copied in the data set Massive Atomic Diversity"}, "values": {"host_band_gap_eV": 8.57, "stable_charges": [1, -1], "further_charges_may_be_stable": true, "transition_levels": [{"charges": "+1/-1", "above_valence_band_eV": 6.57, "below_conduction_band_eV": 2.0}]}, "ground_state": {"method": "r²SCAN", "program": "our DFT code", "energy_above_hull_meV_per_atom": 0, "magnetic_order": "none"}, "notes_on_the_results": {"notes": ["Charges from +1 to −3 were calculated, in a supercell of 128 atoms whose images lie 12.3 Å apart. There, at one mean-value k-point, away from Γ, VASP relaxed 20 defect structures with PBEsol, and then, with r²SCAN, the best at each charge that the defect held. A relaxation stops, often at its first step in the second functional, once it is predicted to gain under 4 meV more in the first or 8 meV in the second, and that gain is counted. One that runs out of steps may have up to 50 meV left. The size correction (after Kumagai and Oba) uses a static permittivity of 11.5 to 11.7 by axis. Of three sites it is on the one that is lowest at a charge of +1, by 0.04 and 0.54 eV in PBEsol. Its other charges were started only there, and on another site its levels may differ.", "VASP then ran DD-RSH-CAM on five of the defect's structures and on the perfect cell, with the atoms held. Those are the states that were stable in r²SCAN or might become so, and the hybrid hasn't tested any other charge. The valence-band top is the perfect cell's highest level, moved by r²SCAN's step from its k-point to the true top, and the gap of 8.6 eV is DD-RSH-CAM's by our DFT code. These values leave out spin–orbit coupling, which narrows the ground state's gap by 0.03 eV. DD-RSH-CAM's share of exact exchange falls from 100% at short range to 33% at long range, which is the inverse of the crystal's electronic permittivity, and is half way between at 0.3 Å. Where a band edge is made of d levels whose shell isn't full, DD-RSH-CAM's gap can be far too wide: by 1 to 3 eV in the monoxides from MnO to NiO (Liu et al., 2020, J. Phys.: Condens. Matter 32, 015502). In our tests it is 0.7 eV too wide in TiO₂, whose shell is empty, and in LiCoO₂, whose cobalt has no moment, it is 6.5 eV where HSE06 gives 4.2.", "As the Fermi level rises through the gap, the defect's charge seems to go from +1 to −1, then −2, then −3. (+1/−1) lies 6.57 eV above the valence-band top and 2.00 eV below the conduction-band bottom. It takes more than one electron at once (negative U), and there the charge 0 lies 0.31 eV higher. (−1/−2) isn't settled, and came out 7.66 eV above the valence-band top and 0.91 eV below the conduction-band bottom. (−2/−3) isn't settled, and came out 7.91 eV above the valence-band top and 0.66 eV below the conduction-band bottom.", "Counting from the valence-band top, the study from r²SCAN's energies, in HSE06's gap of 6.5 eV, has (+1/−1) at 4.92 eV; (−1/−2) at 6.00 eV; (−2/−3) at 6.37 eV. That puts (+1/−1) 1.55 eV, (−1/−2) 0.46 eV and (−2/−3) 0.09 eV below HSE06's conduction-band bottom. Not all of that study's levels are settled.", "At a charge of +1, it has 1 B at 1.46 Å, where O had 1 B at 1.36 Å. At a charge of −1, it has 3 Sr at 2.36 to 2.57 Å and 3 O at 2.75 to 2.79 Å, where O had 1 B at 1.36 Å, 2 O at 2.39 Å and 2 Sr at 2.52 to 2.59 Å (of which 1 B is now 3.03 Å away), and lies 0.5 Å off the site, and one B atom has moved 1.2 Å away from the defect's site. At a charge of −2, with one unpaired electron and 50% of the atoms' spin on one Hf, it has 3 Sr at 2.35 to 2.55 Å and 3 O at 2.77 to 2.82 Å, where O had 1 B at 1.36 Å, 2 O at 2.39 Å and 2 Sr at 2.52 to 2.59 Å (of which 1 B is now 3.08 Å away), and lies 0.5 Å off the site, and one B atom has moved 1.3 Å away from the defect's site. At a charge of −3, it has 4 Sr at 2.36 to 2.77 Å and 3 O at 2.74 to 2.86 Å, where O had 1 B at 1.36 Å, 2 O at 2.39 Å and 3 Sr at 2.52 to 2.79 Å (of which 1 B is now 2.94 Å away), and lies 0.4 Å off the site, and one B atom has moved 1.2 Å away from the defect's site.", "At a charge of +1, DD-RSH-CAM leaves a force of 0.9 eV/Å, net of any in the perfect cell, on an atom, so that state might gain up to some tenths of an eV by relaxing."]}, "run_times": {"this_property": ["Our DFT code, r²SCAN DFPT permittivity and Born charges with their ground state (32 atoms, 3×3×3 k-mesh, further k-points of its own for the field's response): 21 s on 16 vCPUs (AMD EPYC).", "Our DFT code, RPA@r²SCAN dielectric matrix at one q-point with its ground state (32 atoms, 1 k-point, 1,697 empty bands, 150 eV screening cutoff): 35 s on 16 vCPUs (AMD EPYC).", "Our DFT code, DD-RSH-CAM single point (32 atoms, 3×3×3 k-mesh): 1.8 min on 16 vCPUs (AMD EPYC).", "Our DFT code, DD-RSH-CAM's screened stand-in single point with band energies (32 atoms, 3×3×3 k-mesh, bands at 1 k-point): 2.1 min on 16 vCPUs (AMD EPYC).", "Our DFT code, HSE06 single point with band energies (32 atoms, 3×3×3 k-mesh, bands at 1 k-point): 1.8 min on 16 vCPUs (AMD EPYC).", "Our DFT code, r²SCAN single point with band energies (32 atoms, 54 k-points, bands at 4 k-points): 8 s on 16 vCPUs (AMD EPYC).", "Our DFT code, r²SCAN DFPT Γ-point phonons, permittivity and Born charges with their ground state (32 atoms, 3×3×3 k-mesh, further k-points of its own for the field's response): 65 s on 16 vCPUs (AMD EPYC).", "pydefect, finite-size charge corrections, 27 runs: 2 to 3 s each on 4 vCPUs, summing to 60 s.", "Its runs, timed or not, include those on the perfect crystal, and the semilocal search for the defect's structures."]}}